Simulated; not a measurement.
{"series": "On surfaces of HfF₄, a metal atom takes 3 Br in exchange for the surface's halide", "what_changes": "the face or the site", "about": "These values are gathered from the members' own records, and the series may have further members that aren't given here. A pair of members is compared in the methods that have both. The methods disagree on it if two put it in opposite orders, each by more than any stated margin, and it's otherwise too close to tell if one is within that margin. Signs are counted likewise. A percentage is null where the mean size is within the margin. Agreement between methods doesn't show that they're right.", "quantities": [{"quantity": "the energy to take up the last ligand from its acid, in eV", "methods_and_checks": ["A model of a step in thermal atomic layer etching. Materials and reagents are varied systematically, so this pair needn't be a known or workable etch. Each value is the energy of its equation's right side less the left, so a large positive one is a very unfavourable step. What isn't in square brackets is a gas. Each gas is the one written molecule, though some would condense or form dimers, as those of Al and Ga do strongly. Plane-wave PAW DFT, with no zero-point terms. Learned potentials proposed the structures, r²SCAN+rVV10 converged them, and any other method is a single point on those. RPBE has no dispersion term, so can put a state that dispersion binds, as it does a large adsorbed molecule, far too high. This sort missed our check against the temperatures at which chlorosilanes and TiCl₄ begin to etch fluoride powders, which tests only an order. Over 17 cases, the energy of an atom's whole removal from one flat face in r²SCAN+rVV10 put 28 of 38 like pairs (74%) in the measured order, where the mark was 75% and chance gives 50%. Those cases rest on seven slabs, and no other ligand or sort of surface was tested. With two or more ligands on the atom, one search alone can miss a far lower form. "], "members": [{"member": "HfF₄(100)", "note": "[Hf with 2 Br] + HBr → [Hf with 3 Br] + HF. With 3 Br, a ligand is mainly bonded to a neighbouring Hf atom. By a learned potential, the surface with 3 Br on its Hf atom and 3 F fewer is metastable by about 0.6 eV.", "r²SCAN+rVV10": 0.66, "HSE06-D3(BJ)": 0.5, "rev-vdW-DF2": 0.67, "RPBE": 0.92, "ωB97M-V": 0.63}, {"member": "HfF₄(100) with one added HfF₄ unit", "note": "[Hf with 2 Br] + HBr → [Hf with 3 Br] + HF. It starts from a rebuilt surface, 0.09 eV below the prepared one in r²SCAN+rVV10, in which the Hf atom has 6 F as neighbours. HSE06-D3(BJ), rev-vdW-DF2 and above all RPBE put the prepared surface below the rebuilt one, which shifts their values wherever only one side is rebuilt.", "r²SCAN+rVV10": 0.3, "HSE06-D3(BJ)": 0.15, "rev-vdW-DF2": 0.31, "RPBE": 0.41, "ωB97M-V": 0.28}, {"member": "amorphous HfF₄", "note": "[Hf with 2 Br] + HBr → [Hf with 3 Br] + HF. By a learned potential, the surface with 3 Br on its Hf atom and 3 F fewer is metastable by about 0.3 eV. Its own record lists a doubt.", "r²SCAN+rVV10": 0.46, "HSE06-D3(BJ)": 0.29, "rev-vdW-DF2": 0.45, "RPBE": 0.63, "ωB97M-V": 0.44}], "agreement": {"margin": 0.03, "all methods but RPBE": {"on_each_member's_sign": {"agree": 3, "disagree": 0}, "on_each_pair's_order": {"agree": 3, "disagree": 0}}, "all methods": {"on_each_member's_sign": {"agree": 3, "disagree": 0}, "on_each_pair's_order": {"agree": 3, "disagree": 0}}, "HSE06-D3(BJ) against r²SCAN+rVV10": {"on_each_member's_sign": {"agree": 3, "disagree": 0}, "on_each_pair's_order": {"agree": 3, "disagree": 0}, "mean_difference": -0.16, "mean_absolute_difference_as_percent_of_the_mean_size": 33.8, "mean_absolute_difference_in_changes_between_members_as_percent_of_their_mean_size": 5.6}, "rev-vdW-DF2 against r²SCAN+rVV10": {"on_each_member's_sign": {"agree": 3, "disagree": 0}, "on_each_pair's_order": {"agree": 3, "disagree": 0}, "mean_difference": 0.00333, "mean_absolute_difference_as_percent_of_the_mean_size": 2.1, "mean_absolute_difference_in_changes_between_members_as_percent_of_their_mean_size": 5.6}, "ωB97M-V against r²SCAN+rVV10": {"on_each_member's_sign": {"agree": 3, "disagree": 0}, "on_each_pair's_order": {"agree": 3, "disagree": 0}, "mean_difference": -0.0233, "mean_absolute_difference_as_percent_of_the_mean_size": 4.9, "mean_absolute_difference_in_changes_between_members_as_percent_of_their_mean_size": 2.8}, "RPBE against r²SCAN+rVV10": {"on_each_member's_sign": {"agree": 3, "disagree": 0}, "on_each_pair's_order": {"agree": 3, "disagree": 0}, "mean_difference": 0.18, "mean_absolute_difference_as_percent_of_the_mean_size": 38.0, "mean_absolute_difference_in_changes_between_members_as_percent_of_their_mean_size": 41.7}}}, {"quantity": "the energy for the atom to leave with its ligands, in eV", "methods_and_checks": ["A model of a step in thermal atomic layer etching. Materials and reagents are varied systematically, so this pair needn't be a known or workable etch. Each value is the energy of its equation's right side less the left, so a large positive one is a very unfavourable step. What isn't in square brackets is a gas. Each gas is the one written molecule, though some would condense or form dimers, as those of Al and Ga do strongly. Plane-wave PAW DFT, with no zero-point terms. Learned potentials proposed the structures, r²SCAN+rVV10 converged them, and any other method is a single point on those. RPBE has no dispersion term, so can put a state that dispersion binds, as it does a large adsorbed molecule, far too high. This sort missed our check against the temperatures at which chlorosilanes and TiCl₄ begin to etch fluoride powders, which tests only an order. Over 17 cases, the energy of an atom's whole removal from one flat face in r²SCAN+rVV10 put 28 of 38 like pairs (74%) in the measured order, where the mark was 75% and chance gives 50%. Those cases rest on seven slabs, and no other ligand or sort of surface was tested. With two or more ligands on the atom, one search alone can miss a far lower form. "], "members": [{"member": "HfF₄(100)", "note": "[Hf with 3 Br] → [vacancy] + HfFBr₃. With 3 Br, a ligand is mainly bonded to a neighbouring Hf atom. By a learned potential, the surface with 3 Br on its Hf atom and 3 F fewer is metastable by about 0.6 eV.", "r²SCAN+rVV10": 2.91, "HSE06-D3(BJ)": 2.66, "rev-vdW-DF2": 1.94, "RPBE": -0.59, "ωB97M-V": 3.05}, {"member": "HfF₄(100) with one added HfF₄ unit", "note": "[Hf with 3 Br] → [vacancy] + HfFBr₃. It starts from a rebuilt surface, 0.09 eV below the prepared one in r²SCAN+rVV10, in which the Hf atom has 6 F as neighbours. HSE06-D3(BJ), rev-vdW-DF2 and above all RPBE put the prepared surface below the rebuilt one, which shifts their values wherever only one side is rebuilt.", "r²SCAN+rVV10": 1.84, "HSE06-D3(BJ)": 1.63, "rev-vdW-DF2": 1.19, "RPBE": -0.56, "ωB97M-V": 1.93}, {"member": "amorphous HfF₄", "note": "[Hf with 3 Br] → [vacancy] + HfFBr₃. By a learned potential, the surface with 3 Br on its Hf atom and 3 F fewer is metastable by about 0.3 eV. Its own record lists a doubt.", "r²SCAN+rVV10": 2.65, "HSE06-D3(BJ)": 2.56, "rev-vdW-DF2": 1.91, "ωB97M-V": 2.77}]}, {"quantity": "the energy of the whole removal from this site, in eV", "methods_and_checks": ["A model of a step in thermal atomic layer etching. Materials and reagents are varied systematically, so this pair needn't be a known or workable etch. Each value is the energy of its equation's right side less the left, so a large positive one is a very unfavourable step. What isn't in square brackets is a gas. Each gas is the one written molecule, though some would condense or form dimers, as those of Al and Ga do strongly. Plane-wave PAW DFT, with no zero-point terms. Learned potentials proposed the structures, r²SCAN+rVV10 converged them, and any other method is a single point on those. RPBE has no dispersion term, so can put a state that dispersion binds, as it does a large adsorbed molecule, far too high. This sort missed our check against the temperatures at which chlorosilanes and TiCl₄ begin to etch fluoride powders, which tests only an order. Over 17 cases, the energy of an atom's whole removal from one flat face in r²SCAN+rVV10 put 28 of 38 like pairs (74%) in the measured order, where the mark was 75% and chance gives 50%. Those cases rest on seven slabs, and no other ligand or sort of surface was tested. With two or more ligands on the atom, one search alone can miss a far lower form. "], "members": [{"member": "HfF₄(100)", "note": "[surface] + 3 HBr → [vacancy] + HfFBr₃ + 3 HF.", "r²SCAN+rVV10": 4.2, "HSE06-D3(BJ)": 3.55, "rev-vdW-DF2": 3.35, "RPBE": 1.49, "ωB97M-V": 4.25}, {"member": "HfF₄(100) with one added HfF₄ unit", "note": "[surface] + 3 HBr → [vacancy] + HfFBr₃ + 3 HF. It starts from a rebuilt surface, 0.09 eV below the prepared one in r²SCAN+rVV10, in which the Hf atom has 6 F as neighbours. HSE06-D3(BJ), rev-vdW-DF2 and above all RPBE put the prepared surface below the rebuilt one, which shifts their values wherever only one side is rebuilt.", "r²SCAN+rVV10": 2.77, "HSE06-D3(BJ)": 1.93, "rev-vdW-DF2": 1.93, "RPBE": -0.1, "ωB97M-V": 2.83}, {"member": "amorphous HfF₄", "note": "[surface] + 3 HBr → [vacancy] + HfFBr₃ + 3 HF. Its own record lists a doubt.", "r²SCAN+rVV10": 3.55, "HSE06-D3(BJ)": 3.04, "rev-vdW-DF2": 2.89, "RPBE": 1.4, "ωB97M-V": 3.62}], "agreement": {"margin": 0.03, "all methods but RPBE": {"on_each_member's_sign": {"agree": 3, "disagree": 0}, "on_each_pair's_order": {"agree": 3, "disagree": 0}}, "all methods": {"on_each_member's_sign": {"agree": 2, "disagree": 1}, "on_each_pair's_order": {"agree": 3, "disagree": 0}}, "HSE06-D3(BJ) against r²SCAN+rVV10": {"on_each_member's_sign": {"agree": 3, "disagree": 0}, "on_each_pair's_order": {"agree": 3, "disagree": 0}, "mean_difference": -0.667, "mean_absolute_difference_as_percent_of_the_mean_size": 19.0, "mean_absolute_difference_in_changes_between_members_as_percent_of_their_mean_size": 23.1}, "rev-vdW-DF2 against r²SCAN+rVV10": {"on_each_member's_sign": {"agree": 3, "disagree": 0}, "on_each_pair's_order": {"agree": 3, "disagree": 0}, "mean_difference": -0.783, "mean_absolute_difference_as_percent_of_the_mean_size": 22.3, "mean_absolute_difference_in_changes_between_members_as_percent_of_their_mean_size": 13.3}, "ωB97M-V against r²SCAN+rVV10": {"on_each_member's_sign": {"agree": 3, "disagree": 0}, "on_each_pair's_order": {"agree": 3, "disagree": 0}, "mean_difference": 0.06, "mean_absolute_difference_as_percent_of_the_mean_size": 1.7, "mean_absolute_difference_in_changes_between_members_as_percent_of_their_mean_size": 1.4}, "RPBE against r²SCAN+rVV10": {"on_each_member's_sign": {"agree": 2, "disagree": 1}, "on_each_pair's_order": {"agree": 3, "disagree": 0}, "mean_difference": -2.58, "mean_absolute_difference_as_percent_of_the_mean_size": 73.5, "mean_absolute_difference_in_changes_between_members_as_percent_of_their_mean_size": 50.3}}}, {"quantity": "the energy to take up the last ligand from another reagent, in eV", "methods_and_checks": ["A model of a step in thermal atomic layer etching. Materials and reagents are varied systematically, so this pair needn't be a known or workable etch. Each value is the energy of its equation's right side less the left, so a large positive one is a very unfavourable step. What isn't in square brackets is a gas. Each gas is the one written molecule, though some would condense or form dimers, as those of Al and Ga do strongly. Plane-wave PAW DFT, with no zero-point terms. Learned potentials proposed the structures, r²SCAN+rVV10 converged them, and any other method is a single point on those. RPBE has no dispersion term, so can put a state that dispersion binds, as it does a large adsorbed molecule, far too high. This sort missed our check against the temperatures at which chlorosilanes and TiCl₄ begin to etch fluoride powders, which tests only an order. Over 17 cases, the energy of an atom's whole removal from one flat face in r²SCAN+rVV10 put 28 of 38 like pairs (74%) in the measured order, where the mark was 75% and chance gives 50%. Those cases rest on seven slabs, and no other ligand or sort of surface was tested. With two or more ligands on the atom, one search alone can miss a far lower form. "], "members": [{"member": "HfF₄(100)", "note": "[Hf with 2 Br] + SiBr₄ → [Hf with 3 Br] + SiFBr₃. With 3 Br, a ligand is mainly bonded to a neighbouring Hf atom. By a learned potential, the surface with 3 Br on its Hf atom and 3 F fewer is metastable by about 0.6 eV.", "HSE06-D3(BJ)": 0.1, "rev-vdW-DF2": 0.19, "RPBE": 0.47, "ωB97M-V": 0.1}, {"member": "HfF₄(100) with one added HfF₄ unit", "note": "[Hf with 2 Br] + SiBr₄ → [Hf with 3 Br] + SiFBr₃. It starts from a rebuilt surface, 0.09 eV below the prepared one in r²SCAN+rVV10, in which the Hf atom has 6 F as neighbours. HSE06-D3(BJ), rev-vdW-DF2 and above all RPBE put the prepared surface below the rebuilt one, which shifts their values wherever only one side is rebuilt.", "r²SCAN+rVV10": -0.25, "HSE06-D3(BJ)": -0.25, "rev-vdW-DF2": -0.17, "RPBE": -0.05, "ωB97M-V": -0.25}, {"member": "amorphous HfF₄", "note": "[Hf with 2 Br] + SiBr₄ → [Hf with 3 Br] + SiFBr₃. By a learned potential, the surface with 3 Br on its Hf atom and 3 F fewer is metastable by about 0.3 eV. Its own record lists a doubt.", "r²SCAN+rVV10": -0.09, "rev-vdW-DF2": -0.03, "RPBE": 0.17, "ωB97M-V": -0.09}]}, {"quantity": "the energy of the whole removal from this site by that reagent, in eV", "methods_and_checks": ["A model of a step in thermal atomic layer etching. Materials and reagents are varied systematically, so this pair needn't be a known or workable etch. Each value is the energy of its equation's right side less the left, so a large positive one is a very unfavourable step. What isn't in square brackets is a gas. Each gas is the one written molecule, though some would condense or form dimers, as those of Al and Ga do strongly. Plane-wave PAW DFT, with no zero-point terms. Learned potentials proposed the structures, r²SCAN+rVV10 converged them, and any other method is a single point on those. RPBE has no dispersion term, so can put a state that dispersion binds, as it does a large adsorbed molecule, far too high. This sort missed our check against the temperatures at which chlorosilanes and TiCl₄ begin to etch fluoride powders, which tests only an order. Over 17 cases, the energy of an atom's whole removal from one flat face in r²SCAN+rVV10 put 28 of 38 like pairs (74%) in the measured order, where the mark was 75% and chance gives 50%. Those cases rest on seven slabs, and no other ligand or sort of surface was tested. With two or more ligands on the atom, one search alone can miss a far lower form. "], "members": [{"member": "HfF₄(100)", "note": "[surface] + 3 SiBr₄ → [vacancy] + HfFBr₃ + 3 SiFBr₃.", "r²SCAN+rVV10": 2.56, "HSE06-D3(BJ)": 2.33, "rev-vdW-DF2": 1.91, "RPBE": 0.12, "ωB97M-V": 2.65}, {"member": "HfF₄(100) with one added HfF₄ unit", "note": "[surface] + 3 SiBr₄ → [vacancy] + HfFBr₃ + 3 SiFBr₃. It starts from a rebuilt surface, 0.09 eV below the prepared one in r²SCAN+rVV10, in which the Hf atom has 6 F as neighbours. HSE06-D3(BJ), rev-vdW-DF2 and above all RPBE put the prepared surface below the rebuilt one, which shifts their values wherever only one side is rebuilt.", "r²SCAN+rVV10": 1.12, "ωB97M-V": 1.23}, {"member": "amorphous HfF₄", "note": "[surface] + 3 SiBr₄ → [vacancy] + HfFBr₃ + 3 SiFBr₃. Its own record lists a doubt.", "r²SCAN+rVV10": 1.91, "HSE06-D3(BJ)": 1.83, "rev-vdW-DF2": 1.45, "RPBE": 0.03, "ωB97M-V": 2.02}]}]}